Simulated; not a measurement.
{"formula": "AuP2O6", "space_group": "C2/c", "property": "dielectric response", "method": {"name": "r²SCAN finite displacements for the vibrations and the Born charges, by forces and Berry phases, and HSE06 perturbation theory for the electronic permittivity, at 0 K, in its magnetic order", "program": "dft", "known_error": "In our tests of this method on magnetic insulators in which HSE06 gave a value, most of them with a U, the electronic permittivity was typically 5% from the measured one (12 crystals, whose mean errors reached 10%), and the static one typically 7% (15, many measured at room temperature, whose mean errors reached 21%), but no tested crystal had a moment on a 4d or 5d metal."}, "notes": ["Perturbation theory here doesn't take r²SCAN with spin, so the electronic permittivity is HSE06's, on the same structure.", "The indices and the reflectance, at normal incidence, hold well below the gap and above the vibrations, and the polarisability is by Clausius and Mossotti's relation. A single permittivity is a mean over directions, and the single index and the reflectance follow from the mean electronic permittivity. The principal indices are listed lowest first, and the birefringence is their spread.", "Tensors have x along a and y in the plane of a and b, and a Born tensor is that of the atom at its site's listed position, with a row for each direction of the field. An element's sites are numbered in the structure's order.", "The listed frequencies are harmonic, at Γ and transverse, with each degenerate set given once. Stability away from Γ wasn't calculated.", "The values leave out spin–orbit coupling.", "The remaining notes are on the crystal's structure and ground state.", "r²SCAN can choose the wrong magnetic order, or give one to a crystal that really has none."], "caution": "Some of these results are doubtful; see the notes after them.", "values": {"static_permittivity": 5.06, "electronic_permittivity": 2.83, "ionic_permittivity": 2.23, "refractive_index": 1.68, "principal_refractive_indices": [1.529, 1.736, 1.769], "birefringence": 0.24, "reflectance_below_the_gap": 0.065, "electronic_polarisability_Å3_per_formula_unit": 11.7, "static_permittivity_tensor": [[4.88, 0, 0.92], [0, 5.63, 0], [0.92, 0, 4.67]], "electronic_permittivity_tensor": [[2.83, 0, 0.38], [0, 3.01, 0], [0.38, 0, 2.64]], "born_charges_e": [{"site": "Au", "mean": 2.13, "tensor": [[2.02, 0, 1.32], [0, 2.72, 0], [1.17, 0, 1.65]]}, {"site": "P", "mean": 4.0, "tensor": [[4.11, 0.64, -0.28], [-0.63, 4.29, -0.94], [0.83, 0.78, 3.61]]}, {"site": "O1", "mean": -1.54, "tensor": [[-2.2, 0.4, -0.36], [1.01, -1.41, 0.45], [-0.79, 0.23, -1.01]]}, {"site": "O2", "mean": -1.57, "tensor": [[-1.77, -1.03, -0.11], [-0.89, -2.02, 0.01], [-0.54, -0.55, -0.93]]}, {"site": "O3", "mean": -1.96, "tensor": [[-1.15, -0.15, 0.09], [-0.17, -2.22, 1.32], [-0.08, 1.19, -2.49]]}], "infrared_active_frequencies_cm-1": [97, 107, 130, 148, 207, 226, 227, 278, 355, 366, 408, 443, 480, 484, 581, 591, 658, 772, 900, 1038, 1050, 1130, 1184, 1272], "permittivity_that_each_adds": [0.02, 0.14, 0.03, 0.28, 0.04, 0.14, 0.09, 0.04, 0.04, 0.09, 0.11, 0.04, 0.0, 0.29, 0.04, 0.06, 0.04, 0.03, 0.2, 0.28, 0.01, 0.01, 0.21, 0.01], "other_optical_frequencies_cm-1": [38, 52, 77, 79, 90, 128, 156, 222, 226, 238, 317, 345, 395, 409, 441, 454, 489, 587, 588, 680, 773, 900, 1041, 1050, 1161, 1173, 1203], "highest_polar_longitudinal_frequency_cm-1": 1310}, "structure": {"cell": {"a": 9.276, "b": 12.212, "c": 4.6, "beta": 96.28}, "sites": [["Au", "4e", 0, 0.2195, 0.25], ["P", "8f", 0.2243, 0.4258, 0.451], ["O", "8f", 0.1163, 0.0946, 0.4956], ["O", "8f", 0.1213, 0.3373, 0.515], ["O", "8f", 0.1838, 0.4658, 0.1233]], "relaxed_in": "r²SCAN", "starting_structure": "a calculated one from the Alexandria database"}, "ground_state": {"method": "r²SCAN", "program": "dft", "energy_above_hull_meV_per_atom": 40, "magnetic_order": "antiferromagnetic"}, "notes_on_the_results": {"notes": ["Of the 2.23 that the ions add to the mean permittivity, 0.29 comes from the vibration at 484 cm⁻¹ (kinetic energy 52% O and 47% P), 0.28 from that at 1038 cm⁻¹ (71% O and 29% P) and 0.28 from that at 148 cm⁻¹ (69% O and 23% Au). The lowest vibration that adds 0.1 or more is at 107 cm⁻¹ (77% O and 16% P), and adds 0.14. The polar vibrations' mean frequency, weighted by what each adds and taken over inverse squares, is 246 cm⁻¹. That leaves out those under 107 cm⁻¹, which together add only 0.02.", "The lowest optical vibration's kinetic energy is 67% Au and 32% O, and the highest one's 58% O and 42% P.", "Where the gap without exact exchange is narrow or closed, as it is here, HSE06's electronic permittivity can be far off.", "The structure's symmetry forbids piezoelectricity.", "For comparison, the crystal was relaxed again and calculated wholly in PBEsol, with a U of 2.5 eV on Au. Its volume there is 2.5% larger. Its gap on the k-mesh is then 1.21 eV. That gives a mean electronic permittivity of 3.18 and a static one of 5.42, with the lowest vibration at 40 cm⁻¹. That relaxation, and any run in PBEsol with phonons or Berry phases, count in this record's times, but not in its values.", "The remaining notes are on the crystal's structure and ground state.", "Without a U, the gap in r²SCAN of a compound with moments on an open d shell can be several times too narrow."]}, "run_times": {"this_property": ["r²SCAN finite-difference Γ-point phonons with their ground state (18 atoms, 96 k-points, spin-polarised): 7.7 min on 16 vCPUs (AMD EPYC).", "r²SCAN single point with Berry-phase polarisation, 28 runs (18 atoms, 200 k-points, spin-polarised): 27 s to 2.4 min each on 16 vCPUs, summing to 18 min.", "HSE06 single point (18 atoms, 36 k-points, spin-polarised): 61 s on 16 vCPUs (AMD EPYC).", "HSE06 DFPT permittivity and Born charges with their ground state (18 atoms, 36 k-points, further k-points of its own for the field's response, spin-polarised): 3.5 min on 32 vCPUs (AMD EPYC).", "PBEsol+U single point, 4 runs (18 atoms, spin-polarised): from 10 s (24 k-points, light settings) to 16 s (32 k-points) on 4 vCPUs (AMD EPYC), summing to 50 s.", "PBEsol+U single point (18 atoms, 144 k-points, spin-polarised): 19 s on 16 vCPUs (AMD EPYC).", "PBEsol+U search for the lowest filling of the orbitals, 2 runs (18 atoms, 12 k-points, spin-polarised, light settings): 6 to 7 s each on 4 vCPUs (AMD EPYC).", "PBEsol+U relaxation (18 atoms, 32 k-points, spin-polarised, 8 steps): 18 s on 16 vCPUs (AMD EPYC).", "PBEsol+U single point with band energies, 3 runs (18 atoms, 144 k-points, spin-polarised): from 19 s (bands at 20 k-points) to 26 s (bands at 33 k-points) on 16 vCPUs (AMD EPYC), summing to 68 s.", "PBEsol+U DFPT Γ-point phonons, permittivity and Born charges with their ground state (18 atoms, 96 k-points, further k-points of its own for the field's response, spin-polarised): 2.4 min on 16 vCPUs (AMD EPYC).", "Together these used 10 vCPU-hours."]}}